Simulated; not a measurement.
{"formula": "Ba(OH)I·4H2O", "space_group": "P-1", "property": "phonon spectrum", "method": {"name": "harmonic phonons by finite displacements in r²SCAN+rVV10", "program": "The DFT code for the forces and phonopy 4.13 for the interpolation, with our own scripts for the force constants and sums", "known_error": "In our tests of r²SCAN on insulators without moments, the highest optical frequency at Γ, without any longitudinal shift, was typically 1.3% from the measured one (91 crystals) and the entropy at 298 K 1.2% (62), with nine in ten within about 6 and 4%, but one soft polar mode was 30% too low."}, "notes": ["The force constants are from frozen waves at 8 distinct wavevectors, on a superlattice that is at least 12 Å across.", "The LO–TO splitting is from Born charges and ε∞ found by perturbation theory with r²SCAN.", "The optical frequencies at Γ are without the shift of the longitudinal modes.", "The sums over the modes are given whether or not the crystal survives to each temperature, and leave out anharmonicity and thermal expansion.", "An instability between the calculated wavevectors could be missed, as could a weak one to a uniform strain.", "The Debye temperature is that of a Debye spectrum with the same mean frequency, and can lie far from the usual one, which rests on the sound waves.", "The dispersion's lines are in the reciprocal axes of the conventional cell, and run from Γ up to the wave that doubles the primitive cell. A point with * is interpolated, which is least sure for the lowest branches, and can make a real mode imaginary. At ζ = 0 the longitudinal modes have their shift for that direction. Only the lowest and the highest modes are listed, and … stands for the rest.", "Wavevectors q are in the reciprocal axes of the conventional cell.", "The values leave out spin–orbit coupling.", "The remaining notes are on the crystal's structure and ground state.", "The gap in r²SCAN+rVV10 is typically 20 to 30% too narrow, by our tests.", "With spin–orbit coupling a gap in r²SCAN+rVV10 is usually too narrow, so it needn't be nearer the real one than the gap without."], "caution": "Some of these results are doubtful; see the notes after them.", "values": {"has_imaginary_modes": null, "highest_frequency_cm-1": 3699, "optical_frequencies_at_gamma_cm-1": [40, 46, 48, 53, 56, 69, 82, 85, 87, 100, 105, 128, 141, 148, 161, 167, 167, 173, 176, 182, 188, 193, 195, 198, 201, 206, 206, 212, 216, 223, 244, 262, 264, 299, 299, 344, 347, 356, 358, 464, 470, 479, 482, 523, 527, 542, 556, 568, 591, 600, 624, 670, 671, 686, 688, 759, 770, 832, 835, 886, 888, 910, 916, 1020, 1023, 1109, 1113, 1646, 1649, 1666, 1666, 1681, 1690, 1702, 1702, 2674, 2681, 2742, 2743, 2965, 2973, 3188, 3189, 3542, 3542, 3588, 3590, 3624, 3626, 3635, 3641, 3696, 3698], "highest_longitudinal_frequency_at_gamma_cm-1": 3699, "frequencies_at_zone_boundary_cm-1": {"q = (0, 1/2, 0)": [23, 28, 30, 34, 47, 50, 54, 64, 68, 80, 82, 87, 100, 105, 130, 141, 150, 163, 166, 167, 173, 176, 181, 190, 194, 197, 198, 202, 206, 206, 212, 216, 225, 244, 263, 266, 299, 300, 344, 348, 356, 359, 461, 471, 478, 487, 522, 536, 539, 554, 574, 592, 612, 614, 659, 668, 688, 692, 760, 769, 833, 836, 888, 889, 910, 917, 1020, 1023, 1110, 1111, 1649, 1652, 1667, 1669, 1681, 1688, 1701, 1701, 2676, 2680, 2740, 2745, 2968, 2969, 3186, 3191, 3542, 3544, 3591, 3592, 3625, 3625, 3642, 3649, 3698, 3698], "q = (0, 0, 1/2)": [26, 33, 35, 43, 48, 51, 56, 66, 67, 71, 78, 84, 102, 108, 138, 143, 150, 164, 168, 171, 178, 179, 182, 184, 191, 192, 195, 198, 208, 210, 218, 219, 226, 241, 250, 256, 300, 312, 345, 349, 360, 369, 464, 473, 496, 510, 531, 543, 553, 574, 577, 580, 601, 619, 652, 672, 672, 689, 758, 769, 827, 841, 896, 898, 921, 934, 1020, 1021, 1107, 1114, 1649, 1652, 1654, 1671, 1676, 1696, 1702, 1706, 2678, 2688, 2756, 2819, 2969, 2972, 3190, 3194, 3542, 3544, 3588, 3590, 3628, 3629, 3636, 3637, 3696, 3697], "q = (1/2, 1/2, 0)": [29, 34, 41, 44, 50, 51, 64, 66, 66, 77, 81, 85, 100, 107, 129, 135, 152, 154, 168, 168, 175, 178, 185, 187, 190, 195, 200, 203, 206, 208, 221, 222, 231, 236, 253, 257, 295, 301, 344, 347, 365, 375, 467, 476, 482, 507, 534, 550, 558, 570, 570, 575, 595, 615, 645, 673, 676, 689, 757, 762, 832, 842, 896, 900, 915, 916, 1019, 1024, 1113, 1117, 1645, 1646, 1661, 1671, 1684, 1696, 1699, 1704, 2695, 2711, 2738, 2749, 2971, 2979, 3194, 3197, 3544, 3547, 3588, 3590, 3625, 3625, 3636, 3641, 3696, 3697], "q = (1/2, 0, 1/2)": [30, 33, 34, 46, 48, 55, 58, 62, 68, 72, 75, 87, 95, 115, 133, 135, 152, 157, 165, 167, 173, 176, 181, 191, 194, 198, 200, 201, 205, 211, 217, 218, 229, 234, 259, 265, 299, 308, 345, 346, 354, 366, 467, 476, 492, 512, 532, 539, 543, 561, 573, 574, 599, 622, 662, 682, 688, 691, 756, 766, 839, 840, 888, 894, 912, 913, 1021, 1032, 1112, 1116, 1648, 1651, 1657, 1670, 1677, 1696, 1699, 1705, 2686, 2704, 2739, 2754, 2977, 2987, 3188, 3219, 3544, 3545, 3588, 3590, 3625, 3628, 3634, 3636, 3696, 3697], "q = (1/2, 0, 0)": [30, 33, 42, 44, 47, 53, 64, 67, 68, 77, 82, 85, 101, 106, 131, 133, 152, 154, 168, 170, 175, 177, 185, 187, 189, 195, 200, 202, 206, 208, 220, 222, 231, 236, 254, 256, 294, 301, 343, 348, 362, 379, 463, 478, 492, 509, 534, 543, 548, 557, 587, 589, 605, 608, 647, 673, 682, 692, 756, 763, 837, 837, 896, 900, 915, 918, 1019, 1029, 1114, 1117, 1644, 1646, 1661, 1669, 1680, 1698, 1702, 1705, 2687, 2727, 2740, 2748, 2968, 2994, 3196, 3203, 3543, 3548, 3589, 3590, 3624, 3625, 3634, 3640, 3696, 3696], "q = (1/2, 1/2, 1/2)": [33, 35, 41, 47, 49, 50, 56, 60, 68, 68, 71, 89, 96, 114, 133, 135, 152, 154, 167, 169, 174, 174, 179, 191, 194, 197, 200, 201, 206, 211, 216, 218, 230, 235, 262, 263, 299, 307, 346, 346, 354, 366, 467, 475, 481, 513, 536, 542, 553, 562, 568, 576, 593, 609, 658, 678, 692, 694, 758, 762, 838, 839, 890, 893, 910, 913, 1022, 1026, 1111, 1117, 1647, 1654, 1657, 1673, 1679, 1694, 1699, 1703, 2688, 2701, 2742, 2746, 2977, 2979, 3194, 3200, 3545, 3546, 3589, 3589, 3627, 3627, 3636, 3637, 3696, 3697], "q = (0, 1/2, 1/2)": [34, 34, 37, 43, 47, 52, 56, 61, 65, 70, 80, 83, 104, 105, 141, 141, 151, 160, 168, 169, 178, 180, 180, 184, 191, 193, 195, 198, 208, 211, 220, 220, 226, 242, 251, 255, 301, 311, 346, 346, 359, 366, 464, 476, 492, 508, 539, 540, 551, 564, 577, 580, 584, 624, 651, 655, 677, 690, 759, 765, 832, 835, 896, 902, 922, 923, 1017, 1022, 1108, 1112, 1651, 1654, 1655, 1670, 1678, 1695, 1703, 1704, 2680, 2686, 2761, 2780, 2964, 2966, 3188, 3192, 3541, 3546, 3590, 3591, 3626, 3629, 3636, 3641, 3696, 3698]}, "dispersion_cm-1": {"(ζ, 0, 0)": {"ζ = 0": [0, 0, 0, 40, 46, 53, 56, 59, 69, 82, 85, 87, 100, 106, 128, 143, 148, "…", 3626, 3636, 3641, 3696, 3698], "ζ = 1/4*": [21, 27, 40, 43, 48, 53, 55, 65, 70, 74, 81, 85, 99, 109, 134, "…", 3626, 3635, 3641, 3696, 3697], "ζ = 1/2": [30, 33, 42, 44, 47, 53, 64, 67, 68, 77, 82, 85, 101, 106, 131, "…", 3625, 3634, 3640, 3696, 3697]}, "(0, ζ, 0)": {"ζ = 0": [0, 0, 0, 40, 46, 48, 53, 56, 69, 82, 87, 100, 100, 108, 128, 141, 148, "…", 3626, 3641, 3649, 3698, 3698], "ζ = 1/4*": [13, 15, 35, 37, 43, 47, 54, 55, 68, 82, 87, 95, 100, 106, 129, "…", 3626, 3641, 3649, 3698, 3698], "ζ = 1/2": [23, 28, 30, 34, 47, 50, 54, 64, 68, 80, 81, 87, 100, 105, 130, "…", 3625, 3642, 3649, 3698, 3698]}, "(0, 0, ζ)": {"ζ = 0": [0, 0, 0, 46, 48, 51, 53, 56, 69, 82, 85, 87, 100, 114, 128, 141, 148, "…", 3629, 3636, 3641, 3696, 3698], "ζ = 1/4*": [14, 23, 36, 43, 44, 52, 54, 60, 67, 76, 78, 88, 100, 112, 134, "…", 3629, 3636, 3639, 3696, 3697], "ζ = 1/2": [26, 33, 35, 43, 47, 51, 56, 66, 67, 71, 78, 84, 102, 109, 138, "…", 3629, 3636, 3637, 3696, 3697]}}, "density_of_states": {"bin_width_cm-1": 200, "percent_of_modes": [28, 16, 11, 8, 6, 4, 0, 0, 8, 0, 0, 0, 0, 4, 2, 2, 1, 4, 6]}, "mean_frequency_cm-1": 1044, "mean_frequency_by_element_cm-1": {"Ba": 92, "O": 365, "H": 1637, "I": 56}, "debye_temperature_of_the_mean_frequency_K": 2004, "widest_gap_cm-1": 968, "branch_groups": [{"branches": 14, "range_cm-1": [0, 116], "kinetic_energy_percent": {"I": 41, "Ba": 35, "O": 22}}, {"branches": 22, "range_cm-1": [128, 267], "kinetic_energy_percent": {"O": 85}}, {"branches": 2, "range_cm-1": [294, 312], "kinetic_energy_percent": {"O": 87, "H": 11}}, {"branches": 4, "range_cm-1": [342, 379], "kinetic_energy_percent": {"O": 88, "H": 11}}, {"branches": 12, "range_cm-1": [461, 632], "kinetic_energy_percent": {"H": 94}}, {"branches": 4, "range_cm-1": [645, 705], "kinetic_energy_percent": {"H": 94}}, {"branches": 2, "range_cm-1": [756, 778], "kinetic_energy_percent": {"H": 94}}, {"branches": 2, "range_cm-1": [827, 842], "kinetic_energy_percent": {"H": 95}}, {"branches": 2, "range_cm-1": [886, 903], "kinetic_energy_percent": {"H": 95}}, {"branches": 2, "range_cm-1": [910, 934], "kinetic_energy_percent": {"H": 96}}, {"branches": 2, "range_cm-1": [1017, 1037], "kinetic_energy_percent": {"H": 96}}, {"branches": 2, "range_cm-1": [1107, 1117], "kinetic_energy_percent": {"H": 98}}, {"branches": 8, "range_cm-1": [1644, 1706], "kinetic_energy_percent": {"H": 94}}, {"branches": 2, "range_cm-1": [2674, 2728], "kinetic_energy_percent": {"H": 93}}, {"branches": 2, "range_cm-1": [2737, 2827], "kinetic_energy_percent": {"H": 93}}, {"branches": 2, "range_cm-1": [2963, 3002], "kinetic_energy_percent": {"H": 94}}, {"branches": 2, "range_cm-1": [3185, 3221], "kinetic_energy_percent": {"H": 94}}, {"branches": 2, "range_cm-1": [3541, 3553], "kinetic_energy_percent": {"H": 94}}, {"branches": 2, "range_cm-1": [3587, 3595], "kinetic_energy_percent": {"H": 94}}, {"branches": 4, "range_cm-1": [3624, 3650], "kinetic_energy_percent": {"H": 94}}, {"branches": 2, "range_cm-1": [3696, 3699], "kinetic_energy_percent": {"H": 94}}], "zero_point_energy_meV_per_atom": 194.2, "vibrational_free_energy_meV_per_atom": {"50 K": 194, "100 K": 192, "200 K": 182, "298 K": 167, "600 K": 96, "1000 K": -39}, "vibrational_entropy_J_per_K_mol_atoms": {"50 K": 2.5, "100 K": 6.1, "200 K": 12.2, "298 K": 17.0, "600 K": 27.7, "1000 K": 37.1}, "isochoric_heat_capacity_J_per_K_mol_atoms": {"50 K": 3.6, "100 K": 6.9, "200 K": 10.8, "298 K": 13.3, "600 K": 17.1, "1000 K": 19.7}, "isochoric_specific_heat_at_298_K_J_per_g_K": 0.6, "mean_on_site_force_constant_N_per_m": {"Ba": 106, "O": 478, "H": 246, "I": 33}, "rms_displacement_along_one_axis_at_298_K_Å": null, "rms_displacement_along_one_axis_at_0_K_Å": null, "rms_displacement_by_axis_at_298_K_Å": null}, "structure": {"cell": {"a": 6.23, "b": 8.002, "c": 8.017, "alpha": 90.59, "beta": 107.17, "gamma": 90.56}, "sites": [["Ba", "2i", 0.1742, 0.0402, 0.2804], ["O", "2i", 0.159, 0.8455, 0.571], ["O", "2i", 0.1859, 0.8377, 0.9948], ["O", "2i", 0.2118, 0.1741, 0.8356], ["O", "2i", 0.4423, 0.1636, 0.603], ["O", "2i", 0.4921, 0.1821, 0.1502], ["H", "2i", 0.1297, 0.7301, 0.5309], ["H", "2i", 0.1476, 0.2856, 0.8231], ["H", "2i", 0.1609, 0.7239, 0.0264], ["H", "2i", 0.297, 0.8395, 0.6757], ["H", "2i", 0.3156, 0.8293, 0.9426], ["H", "2i", 0.3226, 0.1723, 0.9574], ["H", "2i", 0.3596, 0.1678, 0.6916], ["H", "2i", 0.4712, 0.2998, 0.1698], ["H", "2i", 0.5035, 0.276, 0.6033], ["I", "2i", 0.1667, 0.4978, 0.2855]], "relaxed_in": "r²SCAN+rVV10", "starting_structure": "a measured one from the Crystallography Open Database"}, "ground_state": {"method": "r²SCAN+rVV10", "program": "dft", "energy_above_hull_meV_per_atom": 0, "magnetic_order": "none"}, "notes_on_the_results": {"notes": ["The zone's boundary is listed only where a wave doubles the cell. The softest mode there has 61% of its kinetic energy on Ba and 33% on O, and moves the atoms mostly along c.", "A mode at Γ or on the zone's boundary is too soft, beside the calculation's noise, to be sure of its frequency or that it's real, so the displacements are unsettled and may be far off, and the sums at 50 to 200 K are less sure than the rest."]}, "run_times": {"this_property": ["r²SCAN+rVV10 single point, 433 runs: from 6 s (32 atoms, 32 k-points) to 45 s (64 atoms, 16 k-points) on 16 vCPUs, summing to 1.9 h.", "r²SCAN DFPT permittivity and Born charges with their ground state (32 atoms, 24 k-points, further k-points of its own for the field's response): 29 s on 16 vCPUs (AMD EPYC).", "phonopy, phonon spectrum and thermal properties from given force constants (32 atoms): 19 s on 4 vCPUs (AMD EPYC).", "phonopy, phonon density of states from given force constants (32 atoms): 6 s on 4 vCPUs (AMD EPYC).", "phonopy, phonon dispersion from given force constants (32 atoms): 2 s on 4 vCPUs (AMD EPYC).", "Together these used 30 vCPU-hours."]}}